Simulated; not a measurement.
{"formula": "BaGd2ZnO5", "space_group": "Pnma", "property": "the electronic and static permittivities, Born charges and optical vibrations at Γ", "method": {"name": "the dielectric response, starting from the crystal as relaxed in r²SCAN0", "program": "our DFT code", "run_in": "r²SCAN, with HSE06's ε∞", "as_run": ["A magnet's response isn't set up here in r²SCAN0, so the crystal was relaxed again in r²SCAN. Its cell is then 0.8% larger, and its gap on the k-mesh is 3.48 eV."], "in_general": "Perturbation theory gives the electronic permittivity and, except in most magnets, the Born charges. Where it can't take the ground state's functional, another stands in. Harmonic vibrations give the ions' part. Against measurements, r²SCAN's electronic permittivity was typically 5% off (HSE06's 2%), at worst 31% high or 66% low, and the top frequency 3%. Across 120 crystals, r²SCAN's static permittivity was typically 4% off below 20, and 21% above. Our DFT code gives the electrons' response and force constants. A repeat uses VASP. Our own scripts take slopes where runs give only forces or Berry phases, impose symmetry and sum rules, find the modes, and apply Gonze and Lee's formulas."}, "notes": ["A magnet's response isn't set up here in r²SCAN0, so the crystal was relaxed again in r²SCAN. Its cell is then 0.8% larger, and its gap on the k-mesh is 3.48 eV."], "caution": "Some of these results are doubtful; see the notes after them.", "values": {"electronic_permittivity": "4.1 (in HSE06, on the structure from r²SCAN)", "static_permittivity": 21.2, "refractive_index": "2.026 (in HSE06, on the structure from r²SCAN)", "birefringence": "0.022 (in HSE06, on the structure from r²SCAN)", "lowest_optical_vibration_at_Γ_in_cm⁻¹": "51 (in r²SCAN)", "highest_vibration_at_Γ_without_the_longitudinal_shift_in_cm⁻¹": "589 (in r²SCAN)", "highest_vibration_at_Γ_with_the_longitudinal_shift_in_cm⁻¹": 594}, "structure": {"cell": {"a": 12.433, "b": 5.748, "c": 7.133}, "sites": [["Ba", "4c", 0.0997, 0.25, 0.0762], ["Gd", "4c", 0.2077, 0.25, 0.6191], ["Gd", "4c", 0.4255, 0.25, 0.8983], ["Zn", "4c", 0.35, 0.25, 0.309], ["O", "4c", 0.4005, 0.25, 0.5696], ["O", "8d", 0.0658, 0.5054, 0.6677], ["O", "8d", 0.2251, 0.004, 0.3547]], "relaxed_in": "r²SCAN0", "starting_structure": "a measured one from the Crystallography Open Database"}, "notes_on_the_results": {"notes": ["Our DFT code calculated the vibrations at Γ and the Born charges in r²SCAN, from the forces and the Berry phases with atoms moved, for the relaxed crystal, in its magnetic order. Perturbation theory here doesn't take that functional with spin, so the electronic permittivity is HSE06's, on the same structure. The field's k-mesh was a little too coarse. So the response is corrected by half of the change that PBEsol shows from that mesh to a converged one, since HSE06's electronic permittivity changed by about that share in our tests. Uncorrected, its mean is 4.06. In our tests HSE06's electronic permittivity was 5% below the measured one in MnO, and 7 to 25% below PBEsol+U's in four oxides.", "Electronic permittivity ε∞, with the ions held: 4.15 along a, 4.10 along b and 4.06 along c, with a mean of 4.10. Well below the gap and above the vibrations, the mean gives a refractive index of 2.026, and the birefringence is 0.022.", "Born charges in e, as means over directions, with their range over an element's sites: Ba +2.79, Gd +3.83 to +3.91, Zn +2.12, O −2.57 to −2.50.", "Static permittivity, with the ions free and the cell held: 20.0 along a, 23.9 along b and 19.8 along c, with a mean of 21.2. Of the 17.1 that the ions add to the mean, 2.27 comes from the vibration at 286 cm⁻¹ (kinetic energy 79% O and 15% Zn), 2.11 from that at 206 cm⁻¹ (91% O) and 1.98 from that at 86 cm⁻¹ (46% Ba, 40% O and 13% Gd). The lowest vibration that adds 0.1 or more is at 68 cm⁻¹ (74% Ba and 22% Gd), and adds 0.28. The polar vibrations' mean frequency, weighted by what each adds and taken over inverse squares, is 142 cm⁻¹.", "Optical vibrations at Γ, without the longitudinal shift, run from 51 to 589 cm⁻¹, and number 105. The lowest one's kinetic energy is 51% Gd, 23% O and 18% Ba, and the highest one's 99% O. With the field that a long polar wave brings, the highest frequency in any direction is 594 cm⁻¹, and that vibration's kinetic energy is 92% O.", "For comparison, the crystal was relaxed again and calculated wholly in PBEsol. Its volume there is 2.2% smaller. That gives a mean electronic permittivity of 4.92 and a static one of 23.7, with the lowest vibration at 51 cm⁻¹."], "on_the_method": {"caveats": ["Our DFT code calculated the vibrations at Γ and the Born charges in r²SCAN, from the forces and the Berry phases with atoms moved, for the relaxed crystal, in its magnetic order. Perturbation theory here doesn't take that functional with spin, so the electronic permittivity is HSE06's, on the same structure. The field's k-mesh was a little too coarse. So the response is corrected by half of the change that PBEsol shows from that mesh to a converged one, since HSE06's electronic permittivity changed by about that share in our tests. Uncorrected, its mean is 4.06. In our tests HSE06's electronic permittivity was 5% below the measured one in MnO, and 7 to 25% below PBEsol+U's in four oxides."]}}, "run_times": {"this_calculation": ["Our DFT code, r²SCAN single point (36 atoms, 16 k-points, spin-polarised): 57 s on 4 vCPUs (AMD EPYC).", "Our DFT code, r²SCAN single point (36 atoms, 80 k-points, spin-polarised): 49 s on 16 vCPUs (AMD EPYC).", "Our DFT code, r²SCAN relaxation (36 atoms, 16 k-points, spin-polarised, 5 steps): 41 s on 16 vCPUs (Intel Xeon).", "Our DFT code, r²SCAN single point with band energies, 4 runs (36 atoms, 80 k-points, spin-polarised): from 56 s (bands at 6 k-points) to 5.1 min (bands at 58 k-points) on 16 vCPUs, summing to 8.1 min.", "Our DFT code, r²SCAN finite-difference Γ-point phonons with their ground state (36 atoms, 16 k-points, spin-polarised): 36 min on 16 vCPUs (AMD EPYC).", "Our DFT code, r²SCAN single point with Berry-phase polarisation, 33 runs (36 atoms, 32 k-points, spin-polarised): 2.2 to 8.3 min each on 16 vCPUs, summing to 2.1 h.", "Our DFT code, HSE06 single point (36 atoms, 6 k-points, spin-polarised): 73 s on 16 vCPUs (AMD EPYC).", "Our DFT code, HSE06 DFPT permittivity and Born charges with their ground state (36 atoms, 6 k-points, spin-polarised): 24 min on 32 vCPUs (AMD EPYC).", "Our DFT code, PBEsol single point (36 atoms, 16 k-points, spin-polarised): 45 s on 4 vCPUs (AMD EPYC).", "Our DFT code, PBEsol single point, 2 runs (36 atoms, 80 k-points, spin-polarised): 51 to 66 s each on 16 vCPUs.", "Our DFT code, PBEsol single point with band energies, 8 runs (36 atoms, 80 k-points, spin-polarised): from 42 s (bands at 16 k-points) to 3.0 min (bands at 58 k-points) on 16 vCPUs, summing to 10 min.", "Our DFT code, PBEsol DFPT permittivity and Born charges with their ground state, 2 runs (36 atoms, spin-polarised): 2.0 min (6 k-points) and 13 min (36 k-points, 144-point k-mesh for the field's response in a reduced basis) on 16 vCPUs (AMD EPYC).", "Our DFT code, PBEsol relaxation (36 atoms, 16 k-points, spin-polarised, 6 steps): 37 s on 16 vCPUs (AMD EPYC).", "Our DFT code, PBEsol DFPT Γ-point phonons, permittivity and Born charges with their ground state (36 atoms, 36 k-points, 144-point k-mesh for the field's response in a reduced basis, spin-polarised): 1.8 h on 16 vCPUs (AMD EPYC).", "Together these used 94 vCPU-hours."]}}